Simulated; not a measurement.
{"formula": "Mg5RhAu2In2", "space_group": "P4/mbm", "property": "relaxed structure and formation energy", "method": {"name": "r²SCAN", "program": "dft", "known_error": "On alloys and other crystals with few anions or none in our tests, it missed measured formation enthalpies by 0.05 eV per atom and volumes by 1.5% on average. Its competing phases and elements may have used any of our builds. Put on one zero, their energies agreed within 0.13 meV per atom in nine of ten, but about one magnetic run in fifty ended in another state."}, "notes": ["A learned potential took the relaxation's first steps, and DFT finished it. No distortion of lower symmetry was looked for, except any that an order of spins or orbitals brings, so the crystal may be unstable against one.", "The values with spin–orbit coupling rest on a further run, with no atom moved. All the others leave it out.", "The hull is built from a list of measured and predicted phases of these elements, in the same method. Most of those were relaxed by a learned potential and then loosely by DFT, which in a few left the potential's cell as it was.", "In our tests the cohesive energies of 22 transition metals missed by 0.4 eV per atom on average, and a compound carries its elements' errors in proportion.", "The states at the Fermi level are averaged over about 0.1 eV.", "A label such as Mg1 counts that element's sites, in the structure's order.", "The formation energy is relative to hcp Mg, fcc Rh, fcc Au and tetragonal In.", "Our list of phases has no other structure of this formula, so none was compared."], "values": {"formation_energy_eV_per_atom": -0.381, "energy_above_hull_meV_per_atom": 94, "cohesive_energy_eV_per_atom": 2.94, "band_gap_eV": 0.0, "states_at_fermi_level_per_eV_per_atom": 0.35, "unenhanced_sommerfeld_coefficient_mJ_per_K2_per_mol_of_atoms": 0.82, "density_g_per_cm3": 7.06, "volume_Å3_per_atom": 19.96, "magnetic_order": "none", "formation_energy_with_spin_orbit_eV_per_atom": -0.386, "band_gap_with_spin_orbit_eV": 0.0, "states_at_fermi_level_with_spin_orbit_per_eV_per_atom": 0.36, "dimensions_of_bonding": 3, "is_polar": false, "nearest_neighbours_Å": {"Mg–Rh": 2.67, "Mg–Au": 2.71, "Au–In": 2.91}, "neighbours": {"Mg1": "4 Au at 2.71 Å, 2 Mg at 3.17 Å and 4 In at 3.25 Å", "Mg2": "2 Rh at 2.67 Å, 2 Au at 2.74 Å, 4 Mg (2 at 3.04 and 2 at 3.17 Å) and 4 In (2 at 3.34 and 2 at 3.48 Å)", "Rh": "8 Mg at 2.67 Å [cube]", "Au": "6 Mg (2 at 2.71 and 4 at 2.74 Å), 1 In at 2.91 Å and 2 Au at 3.17 Å", "In": "1 Au at 2.91 Å, 2 In at 3.17 Å and 10 Mg (2 at 3.25, 4 at 3.34 and 4 at 3.48 Å)"}, "shortest_distances_of_other_pairs_Å": {"Rh–Rh": 3.17}, "lowest_mixture_of_other_formulas": [{"formula": "Mg2Au", "space_group": "Pnma", "share_of_atoms": 0.6, "formation_energy_eV_per_atom": -0.512}, {"formula": "MgRhIn", "space_group": "P4_2/mmc", "share_of_atoms": 0.171, "formation_energy_eV_per_atom": -0.513, "structure_is_from": "Alexandria"}, {"formula": "Mg3Rh2In7", "space_group": "C2/c", "share_of_atoms": 0.171, "formation_energy_eV_per_atom": -0.333, "structure_is_by_analogy": true}, {"formula": "RhIn3", "space_group": "P4_2/mnm", "share_of_atoms": 0.057, "formation_energy_eV_per_atom": -0.392, "structure_is_from": "the Materials Project"}], "energy_above_that_mixture_meV_per_atom": 94}, "structure": {"cell": {"a": 11.227, "c": 3.167}, "sites": [["Mg", "2c", 0, 0.5, 0.5], ["Mg", "8j", 0.046, 0.1857, 0.5], ["Rh", "2a", 0, 0, 0], ["Au", "4g", 0.3617, 0.8617, 0], ["In", "4g", 0.1785, 0.6785, 0]], "relaxed_in": "r²SCAN", "before_relaxation": {"source": "a calculated one from the Alexandria database", "space_group": "P4/mbm", "cell": {"a": 11.217, "c": 3.248}, "sites": [["Mg", "2c", 0, 0.5, 0.5], ["Mg", "8j", 0.046, 0.1861, 0.5], ["Rh", "2a", 0, 0, 0], ["Au", "4g", 0.3622, 0.8622, 0], ["In", "4g", 0.177, 0.677, 0]]}}, "notes_on_the_results": {"notes": ["No lower state came from starting with parallel or opposed spins."]}, "run_times": {"relaxation_and_ground_state": ["The learned potential PET-MAD, first guess at the structure, which DFT may not use (20 atoms): 11 s on 4 vCPUs (Intel Xeon).", "r²SCAN single point, 3 runs (20 atoms): from 25 s (96 k-points, light settings) to 49 s (20 k-points, spin-polarised) on 4 vCPUs (Intel Xeon), summing to 1.7 min.", "r²SCAN single point, 8 runs: from 12 s (20 atoms, 108 k-points, spin-polarised, light settings) to 90 s (40 atoms, 48 k-points, spin-polarised, light settings) on 16 vCPUs, summing to 4.3 min.", "r²SCAN relaxation (20 atoms, 108 k-points, 5 steps): 21 s on 16 vCPUs (Intel Xeon).", "r²SCAN single point with band energies (20 atoms, 112 k-points, bands at 90 k-points): 35 s on 16 vCPUs (Intel Xeon).", "r²SCAN single point with density of states (20 atoms, 81 k-points, 648-point k-mesh for the density of states): 21 s on 16 vCPUs (Intel Xeon).", "r²SCAN+SOC single point with density of states (20 atoms, 81 k-points, 648-point k-mesh for the density of states): 1.9 min on 16 vCPUs (Intel Xeon).", "Together these used 2.1 vCPU-hours."]}}